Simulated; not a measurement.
{"formula": "Pb5(PO4)3Cl", "space_group": "P6_3/m", "property": "relaxed structure and formation energy", "method": {"name": "r²SCAN", "program": "dft", "known_error": "On oxides and halides in our tests, it missed measured formation enthalpies by 0.07 eV per atom and volumes by 1% on average. Its competing phases and elements may have used any of our builds. Put on one zero, their energies agreed within 0.13 meV per atom in nine of ten, but about one magnetic run in fifty ended in another state."}, "notes": ["A learned potential took the relaxation's first steps, and DFT finished it. No distortion of lower symmetry was looked for, except any that an order of spins or orbitals brings, so the crystal may be unstable against one.", "The values with spin–orbit coupling rest on a further run, with no atom moved. All the others leave it out. In our tests on four compounds of Pb, formation energies lay 0.12 eV per atom below measured enthalpies on average without the coupling, and 0.03 below with it.", "The hull is built from a list of measured and predicted phases of these elements, in the same method. Most of those were relaxed by a learned potential and then loosely by DFT, which in a few left the potential's cell as it was.", "Without spin–orbit coupling, which lowers free atoms of Tl, Pb, Bi and Po, the cohesive energy is too high.", "A label such as Pb1 counts that element's sites, in the structure's order.", "The formation energy is relative to fcc Pb, black P (measured enthalpies usually start from red P or else from white P, which lies higher), O₂ molecules and Cl₂ molecules.", "Our list of phases has no other structure of this formula, so none was compared.", "The gap in r²SCAN is typically 20 to 30% too narrow, by our tests.", "With spin–orbit coupling a gap in r²SCAN is usually too narrow, so it needn't be nearer the real one than the gap without."], "caution": "Some of these results are doubtful; see the notes after them.", "structure": {"cell": {"a": 10.041, "c": 7.312}, "sites": [["Pb", "4f", "1/3", "2/3", 0.0053], ["Pb", "6h", 0.257, 0.0108, 0.25], ["P", "6h", 0.4108, 0.3778, 0.25], ["O", "6h", 0.1417, 0.6549, 0.25], ["O", "6h", 0.5279, 0.1186, 0.25], ["O", "12i", 0.0889, 0.3612, 0.5798], ["Cl", "2b", 0, 0, 0]], "relaxed_in": "r²SCAN", "before_relaxation": {"source": "a measured one from the Crystallography Open Database", "space_group": "P6_3/m", "cell": {"a": 10.002, "c": 7.341}, "sites": [["Pb", "4f", "1/3", "2/3", 0.0048], ["Pb", "6h", 0.2547, 0.006, 0.25], ["P", "6h", 0.4104, 0.3785, 0.25], ["O", "6h", 0.1437, 0.6554, 0.25], ["O", "6h", 0.5248, 0.1154, 0.25], ["O", "12i", 0.0866, 0.3616, 0.5802], ["Cl", "2b", 0, 0, 0]]}}, "values": {"formation_energy_eV_per_atom": -2.044, "energy_above_hull_meV_per_atom": 0, "cohesive_energy_eV_per_atom": 4.88, "band_gap_eV": 3.83, "gap_is_direct": false, "least_direct_gap_eV": 4.05, "density_g_per_cm3": 7.06, "volume_Å3_per_atom": 15.2, "magnetic_order": "none", "formation_energy_with_spin_orbit_eV_per_atom": -1.959, "band_gap_with_spin_orbit_eV": 3.41, "least_direct_gap_with_spin_orbit_eV": 3.63, "dimensions_of_bonding": 3, "is_polar": false, "nearest_neighbours_Å": {"P–O": 1.53, "Pb–O": 2.37, "Pb–Cl": 3.12}, "neighbours": {"Pb1": "9 O (3 at 2.59, 3 at 2.66 and 3 at 2.88 Å)", "Pb2": "5 O (1 at 2.37, 2 at 2.61 and 2 at 2.64 Å) and 2 Cl at 3.12 Å [1 more O at 3.16 Å]", "P": "4 O (1 at 1.53, 2 at 1.55 and 1 at 1.56 Å)", "O1": "1 P at 1.53 Å and 2 Pb at 2.59 Å", "O2": "1 P at 1.56 Å and 3 Pb (1 at 2.37 and 2 at 2.66 Å)", "O3": "1 P at 1.55 Å and 3 Pb (1 at 2.61, 1 at 2.64 and 1 at 2.88 Å)", "Cl": "6 Pb at 3.12 Å"}, "shortest_distances_of_other_pairs_Å": {"Pb–P": 3.21, "Pb–Pb": 3.58}, "lowest_mixture_of_other_formulas": [{"formula": "Pb3(PO4)2", "space_group": "C2/c", "share_of_atoms": 0.929, "formation_energy_eV_per_atom": -2.068, "structure_is_from": "the Materials Project"}, {"formula": "PbCl2", "space_group": "Pnma", "share_of_atoms": 0.071, "formation_energy_eV_per_atom": -1.399, "structure_is_from": "the Materials Project"}], "energy_above_that_mixture_meV_per_atom": -25}, "measured": ["Measured at an unlisted temperature: a = 10.002 Å and c = 7.341 Å (Mills et al., American Mineralogist 97, 415, 2012; COD 9016900). The relaxed volume is 0.4% larger. In the measured cell, the relaxed fractional coordinates put every atom within 0.05 Å of its measured place.", "Measured: density 7.1 g/cm³ (pyromorphite, calculated from X-ray cell).", "Measured: density 7 g/cm³ (pyromorphite, specific gravity, rounded value).", "Measured: density 7.04 g/cm³ (pyromorphite, specific gravity of mineral).", "Measured: volume 15.09 Å³/atom (diffraction).", "Measured: volume 15.14 Å³/atom (diffraction)."], "notes_on_the_results": {"notes": ["Through its 9 O, Pb1 shares faces with 2 Pb, edges with 3 Pb and 3 P, and corners with 3 Pb and 3 P. Through its 5 O and 2 Cl, Pb2 shares edges with 8 Pb and 1 P, and corners with 4 Pb and 3 P. Through its 4 O, P shares edges with 3 Pb, and corners with 5 Pb.", "The relaxed crystal is itself among the listed phases, one from the Materials Project, and the Materials Project or the COD lists a sample in its space group.", "No moments survive from a start with parallel spins.", "The band gap is indirect, from a point near k = (0, 0, 0.39) to Γ. The least direct gap lies at a point near k = (0, 0, 0.11). Here k is in the reciprocal axes of the conventional cell.", "Its band edges weren't searched for again with spin–orbit coupling, so its gap with that may be too wide."]}, "run_times": {"relaxation_and_ground_state": ["The learned potential PET-MAD, first guess at the structure, which DFT may not use (42 atoms): 20 s on 4 vCPUs (AMD EPYC).", "r²SCAN single point (42 atoms, 36 k-points, spin-polarised): 25 s on 16 vCPUs (AMD EPYC).", "r²SCAN single point (42 atoms, 12 k-points): 10 s on 4 vCPUs (AMD EPYC).", "r²SCAN relaxation, 2 runs (42 atoms): 14 s (80 k-points, 2 steps) and 24 s (36 k-points, 6 steps) on 16 vCPUs.", "r²SCAN single point with band energies, 2 runs (42 atoms, 36 k-points): 11 s (bands at 15 k-points) and 21 s (bands at 29 k-points) on 16 vCPUs.", "r²SCAN+SOC single point with band energies (42 atoms, 12 k-points, bands at 12 k-points): 36 s on 16 vCPUs (Intel Xeon).", "Together these used 37 vCPU-minutes."]}}